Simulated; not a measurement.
{"formula": "Tl2CuBr4", "space_group": "P4/mmm", "property": "refractive index and optical absorption", "method": {"name": "r²SCAN+rVV10 by independent particles, moved to HSE06's gap, without excitons, local fields, phonons or spin–orbit coupling", "program": "dft", "known_error": "We have no test on magnets, and in our tests on 54 other crystals with direct gaps over 1.2 eV, it missed the refractive index measured below the gap by 3% on average."}, "notes": ["The onsets share the error of HSE06's gap. In our tests on 44 magnetic insulators of 3d metals, HSE06 missed the measured gap, mostly an edge of absorption, by 0.7 eV on average, and was usually too wide.", "The remaining notes are on the crystal's structure and ground state.", "r²SCAN binds monovalent Cu in halides too weakly against divalent Cu and the metal, by 0.3 to 0.5 eV for each Cu atom in our tests against measurement. So it makes the real CuCl, CuBr and CuI unstable, and halides with less Cu too stable.", "A non-collinear magnetic order, of which none was calculated, may be lower.", "Without a U, the gap in r²SCAN+rVV10 of a compound with moments on an open d shell can be several times too narrow.", "r²SCAN+rVV10 can choose the wrong magnetic order, or give one to a crystal that really has none."], "caution": "Some of these results are doubtful; see the notes after them.", "structure": {"cell": {"a": 7.418, "c": 4.234}, "sites": [["Tl", "2e", 0, 0.5, 0.5], ["Cu", "1a", 0, 0, 0], ["Br", "4j", 0.2309, 0.2309, 0]], "relaxed_in": "r²SCAN+rVV10", "starting_structure": "a calculated one, made by putting other elements into a structure from the Materials Project or the Crystallography Open Database and relaxing it with the learned potential PET-OMat"}, "values": {"refractive_index_at_long_wavelengths": 2.16, "electronic_permittivity": 4.69, "refractive_index_at_589_nm": 1.59, "refractive_index_at_589_nm_by_polarisation": {"across c": 1.37, "along c": 2.01}, "birefringence_at_long_wavelengths": 0.271, "birefringence_at_589_nm": 0.642, "abbe_number": null, "onset_of_direct_absorption_at_1_per_μm_eV": 1.85, "onset_above_band_gap_eV": 0.14, "onset_of_direct_absorption_at_10_per_μm_eV": 1.89, "direct_absorption_at_589_nm_per_μm": 7.7, "efficiency_of_an_ideal_solar_cell_0.5_μm_thick_by_direct_absorption_percent": 22.8}, "ground_state": {"method": "r²SCAN+rVV10", "program": "dft", "energy_above_hull_meV_per_atom": 39, "magnetic_order": "antiferromagnetic"}, "notes_on_the_results": {"notes": ["Every transition is moved up by 0.89 eV, which makes the least direct gap 1.78 eV, as in HSE06. The band gap in HSE06 is 1.71 eV, and without phonons nothing is absorbed between the two.", "The transition across r²SCAN+rVV10's least direct gap is forbidden or nearly so: its Kane energy 2|p|²/m is under 0.01 eV. The first transition at that point whose mean Kane energy is 1 eV or more lies 2.88 eV higher.", "The polarisations' onsets lie close together: their spread, from where one reaches 1 per μm to where all do, is 0.06 eV.", "Up to 9 eV, the mean ε₂, smoothed by 0.1 eV, has peaks of 4.0 at 2.0 eV, 1.7 at 2.9 eV, 2.5 at 4.5 eV and 7.0 at 6.2 eV.", "Light of 589 nm lies above the direct gap, so the index there is the real part of a complex one, which we haven't tested and which can change fast with the wavelength. The mean index doesn't rise from 656 nm to 486, where it is 3.33 and 2.14, so it has no Abbe number.", "The mean indices, the absorption, its onsets and the efficiency are from n and k averaged over the three principal polarisations, whose permittivities are the eigenvalues of the complex tensor. The electronic permittivity is the mean of those eigenvalues in the static limit, and so needn't be the mean index squared. At 589 nm the three polarisations have indices of 1.37, 1.37 and 2.01, and coefficients 4πk/λ of 11, 11 and 1.1 per μm. Where the polarisations differ much, a real film or powder can be far from their mean, depending on its grains' size and orientation.", "Sunlight (AM1.5G) offers 22.3 mA/cm² above the band gap of 1.71 eV, of which a film 500 nm thick on a mirror, with no reflection at its front, absorbs 17.6 by direct transitions. With only the radiative loss of a perfect absorber with that gap, a film's efficiency would be 22.8%. That is as uncertain as the absorption near the edge.", "The shift exceeds the gap that it corrects, so the strength of the absorption near the edge is uncertain. Where that absorption is strong, the index is uncertain too, even at long wavelengths. In a magnet one shift for all transitions is crude, and those within an ion's own shell, which colour many such crystals, are missing. If p, d or f levels of Tl form a band edge, spin–orbit coupling mixes them, which can brighten a weak or forbidden transition, though not one that parity forbids."]}, "run_times": {"this_property": ["HSE06 single point with band energies (14 atoms, 3×3×3 k-mesh, bands at 5 k-points, spin-polarised): 73 s on 16 vCPUs (Intel Xeon).", "r²SCAN+rVV10 single point with independent-particle optics (14 atoms, 96 k-points, 48-point k-mesh for the optics, 154 bands, k·p interpolation between the k-points, spin-polarised): 51 s on 16 vCPUs (Intel Xeon).", "r²SCAN+rVV10 single point with independent-particle optics (14 atoms, 96 k-points, 1 k-point for the optics, 24 empty bands, spin-polarised): 34 s on 16 vCPUs (AMD EPYC).", "Together these used 42 vCPU-minutes."]}}